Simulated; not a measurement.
{"formula": "NaEuMo2O8", "space_group": "I-4", "property": "effective masses", "method": {"name": "r²SCAN without spin–orbit coupling or phonons, as the bare bands' conductivity masses, averaged over each edge's carriers at 300 K", "program": "The DFT code and BoltzTraP2 26.3.1"}, "notes": ["A carrier's mass is the harmonic mean over directions.", "The distance to the next band is the least at one k-point, among the states within 0.1 eV of the edge.", "A density-of-states mass is that of one band with both spins which would hold as many carriers.", "Spin–orbit coupling on its heavy atoms can change the masses markedly.", "The moments are held in their order, which a real crystal may have lost at 300 K. Another order, even of nearly the same energy, can halve or double a heavy mass.", "Values are capped at 50 mₑ. A heavier mass is only rough, and the interpolation's noise can make it far too light.", "The remaining notes are on the crystal's structure and ground state.", "r²SCAN puts Eu's filled 4f levels too high, which narrows the gap of a compound of divalent Eu or closes it, and its volume can be 5% too small. It also binds trivalent Eu too weakly, by about 0.6 eV for each Eu atom beyond its usual error, in our test against measurement.", "Beside the open 4f shell of trivalent Ce, Eu or Yb, the gap in r²SCAN usually opens at the 4f levels, and was 4 to 8 times too narrow in our tests on five oxides.", "r²SCAN can choose the wrong magnetic order, or give one to a crystal that really has none."], "caution": "Some of these results are doubtful; see the notes after them.", "structure": {"cell": {"a": 5.24, "c": 11.325}, "sites": [["Na", "2a", 0, 0, 0], ["Eu", "2c", 0, 0.5, 0.25], ["Mo", "2b", 0, 0, 0.5], ["Mo", "2d", 0, 0.5, 0.75], ["O", "8g", 0.1462, 0.2392, 0.4117], ["O", "8g", 0.1568, 0.7416, 0.8329]], "relaxed_in": "r²SCAN", "starting_structure": "a calculated one from the Materials Project"}, "values": {"electron_mass_mₑ": 42, "electron_masses_by_direction_mₑ": {"in the ab plane": 31, "along c": "over 50"}, "electron_density_of_states_mass_mₑ": 20, "effective_density_of_conduction_states_at_300_K_per_cm3": 2.3e+21, "conduction_bottom_at": "Γ", "distance_to_the_next_conduction_band_of_its_spin_eV": 3.04, "distance_to_the_conduction_bottom_of_the_other_spin_eV": 3.13, "hole_mass_mₑ": 4.0, "hole_masses_by_direction_mₑ": {"in the ab plane": 3.1, "along c": 11}, "hole_density_of_states_mass_mₑ": 3.6, "effective_density_of_valence_states_at_300_K_per_cm3": 1.7e+20, "valence_top_at": "Γ", "distance_to_the_next_valence_band_of_its_spin_eV": 0.0, "distance_to_the_valence_top_of_the_other_spin_eV": 0.12}, "ground_state": {"method": "r²SCAN", "program": "dft", "energy_above_hull_meV_per_atom": 0, "magnetic_order": "ferromagnetic", "kind_of_order_is_decided_in_this_method": false}, "notes_on_the_results": {"notes": ["Electrons, whose edge lies at Γ: 31.2 mₑ in the ab plane and 140 along c, with a harmonic mean of 42.1. Their density-of-states mass, that of one band with both spins which would hold as many carriers as all their valleys do, is 20.2 mₑ. At the edge's own wavevector, the next band of its spin lies 3.08 eV higher. Among the states within 0.1 eV of the edge, that vertical distance falls to about 3.04 eV. The other spin's edge lies about 3.13 eV higher.", "Two bands of one spin meet at the valence top, to within 5 meV.", "The gap of these bands, 0.56 eV, is well under HSE06's, 3.05, so their edges may be other states than the real ones, or have other shapes.", "The remaining notes are on the crystal's structure and ground state.", "Its Eu has a moment of about 6 μB, which marks it as trivalent, or nearly so. The real trivalent ion has no moment in its ground state, since its orbital moment, which is left out here, cancels its spin. r²SCAN also puts its one empty majority-spin 4f level at or just above the Fermi level, which closes any real gap or makes it far too narrow.", "The magnetic order is undecided, since the lowest states are too close to rank with confidence."], "on_the_method": {"known_error": "We have no test on magnets or on bands as narrow as its electrons' and holes', whose masses depend strongly on the functional, and whose real carriers often hop as small polarons."}}, "run_times": {"this_property": ["r²SCAN single point with band energies, 5 runs (12 atoms, 256 k-points, spin-polarised): from 9 s (bands at 67 k-points) to 44 s (bands at 199 k-points) on 16 vCPUs, summing to 2.1 min.", "r²SCAN single point with band energies (12 atoms, 256 k-points, bands at 1 k-point, spin-polarised): 44 s on 4 vCPUs (Intel Xeon).", "BoltzTraP2, band interpolation and Boltzmann transport (12 atoms, 10 bands, 253 irreducible k-points): 11 s on 4 vCPUs (AMD EPYC).", "Together these used 37 vCPU-minutes."]}}